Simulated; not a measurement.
{"subject": "A step of wet etching: the Si–N bond of Si(CH₃)(OH)₂–NHSiH₃, attacked in water by F⁻ with NH₄⁺, with 3 further water molecules", "context": "The cluster is a free molecule that stands for one site of SiCN, with no lattice to hold it. The etchant is met in ammonium fluoride. Clusters and etchants are crossed systematically, so this needn't be a workable etch, and one step's rate isn't a film's etch rate.", "cluster_smiles": "C[Si:1](O)(O)[NH:2][SiH3]", "etchant_smiles": "[F-:3].[NH4+]", "numbered_atoms": "1 is the centre, 2 leaves it, and 3 or an atom like it attacks. Protons on N, O, S and halogens are free to move, so the names are of the starting forms.", "total_charge": 0, "method": {"search": "A learned potential (OrbMol-v2), with a correction for the solvent that we fitted to DFT, searched at random for the complexes, intermediates and saddles, with protons passing directly or by way of the other molecules. It kept only paths on which the named etchant breaks the named bond, though a water may bind the centre too, and which leave the cluster's other bonds whole. So an attack by another of the molecules, on another bond or on a capping group may be faster. Most of that search ran on a quicker network that we taught to copy the potential, which then refined the lowest. All structures are closed shells, so no path by way of radicals, or of the solid's own electrons and holes, was searched.", "structures_and_vibrations": "B3LYP-D4 in PySCF, in a C-PCM continuum of water with SMD's radii (but at least 2 Å for metals), then converged the lowest candidates, followed each saddle downhill to both its ends by relaxations in short steps, and gave the vibrations, by differences of its forces. Its basis is def2-SVP on H to F, and def2-TZVP on heavier atoms without the main groups' f functions, with diffuse functions on N, chalcogens and halogens. Every structure, vibration and energy here is from DFT or beyond. ", "energies": "Final energies are single points by PySCF, in the def2-TZVPD basis with density fitting, in SMD's continuum of water at 25 °C, with SMD18's radii for Br and I and at least 2 Å for each metal. Elements past Kr have def2's scalar-relativistic core potentials, and there is no other relativity, no spin–orbit coupling and no counterpoise correction. The second continuum is C-PCM, with 1.2 times the van der Waals radii (1.32 Å for H, and at least 2.4 Å for metals) and no surface tensions. The values in a vacuum are on the same structures. There most ions with two or more negative charges don't bind their last electrons, which only the basis holds in. CCSD(T) is a composite estimate of its basis limit in a vacuum, with ωB97M-V's solvation energy added: Hartree–Fock in quadruple zeta, MP2's correlation extrapolated from triple and quadruple zeta (both by PySCF), and Psi4's DLPNO-CCSD(T) less its local MP2 in triple zeta, with its normal cut-offs, but for a tight one on pairs and looser ones on triples. The bases are jun-cc-pV(n+d)Z for H, B to F and Al to Cl, cc-pwCVnZ for the d block, and aug-cc-pwCVnZ less its highest diffuse shell for the heavier p block, with core potentials from Cu on. The d block's outer cores and the heavier p block's d shells are correlated, and other cores are frozen. On 14 small reactions of ours, the local approximation was 0.014 eV (0.6% of their mean size) from canonical CCSD(T) on average, and at most 0.04 eV (3%), and bound every complex a little too weakly.", "charges_and_bond_orders": "Charges, Wiberg's bond orders (both in intrinsic atomic orbitals) and frontier levels are ωB97M-V's in SMD. Atoms are numbered by their lines in that point's own structure, and angles are in degrees.", "free_energies": "A free energy adds to each method's energy the zero-point and thermal terms of a rigid rotor and harmonic oscillator, with Grimme's free-rotor entropy for soft modes, at 1 mol/L. Each state is the lowest arrangement that was found for it, with no symmetry number or entropy of conformers, so values are for one bond. Changes of conformer and of hydrogen bonds, the moves of protons away from an intermediate's centre or within the reactants' and products' complexes, and a metal's uptake of water are all taken to be fast.", "barriers_and_rates": "The barrier is the largest rise in free energy along the path, from the separate reactants, their complex, or any intermediate that is reached before that rise's top. B3LYP-D4, with estimated thermal terms, judges which minima off the path are so reached. But where such a minimum seemed deep enough to raise the barrier, and its way in lay within about 30 kJ/mol of that top, ωB97M-V at 25 °C settles it for all methods. Every method's barrier is along the path that is lowest by ωB97M-V, which needn't be its own lowest. Rates are Eyring's, with no tunnelling or recrossing. The continuum is that of pure water at 25 °C at every temperature, which is a rough stand-in for a hot or concentrated bath, and its own entropy is counted in the energy. Bringing molecules together costs a gas's entropy here, so a barrier from the separate reactants probably grows too fast with temperature, by roughly 15 kJ/mol in 100 K, and these rates give no reliable activation energy."}, "known_errors": "These calculations missed their check against measurements, in every method. On 31 measured rates of molecules in water, ωB97M-V's barriers are 13 kJ/mol (17%) off on average, which is over a hundredfold in rate. It orders 49 of 53 clearly different pairs of molecules' rates rightly, but its differences are about as far off as the measured ones are large. Against 19 etch rates of Si, Ge and their compounds, each taken as one site's barrier, it's 27 kJ/mol (30%) off, and orders only 16 of 21 clear pairs rightly, so it doesn't predict selectivities. Its 22 activation energies are 30 kJ/mol (51%) too low on average. No molecule tested an oxidation, fluoride's attack on Si, or any bond of Si or Ge but Si–O, and nothing tested HfO₂, ZrO₂, a low-k film or any III–V compound but AlN. For Si–N bonds, ωB97M-V's barriers are 38 kJ/mol (40%) too low on average against six etch rates of silicon nitride, and they wrongly make it faster than silica in dilute HF. In our own tests, three new searches in place of the one, with an earlier and less thorough way of following them up, moved 102 barriers by 4 kJ/mol (6%) on average, 13 of them by over 10, and by at most 26. Converging and vibrating the structures again in a triple-zeta basis on every atom moved 21 smaller cases' barriers by 1.2 kJ/mol (1.4%) on average, and by at most 4. The forces leave out the grid's response. Adding it, on a finer grid, moved 34 structures' free energies by 0.3 kJ/mol on average (0.4% of a typical barrier), and by at most 3.", "separate_reactants": {"about": "The zero of every level is the cluster alone at 1 mol/L, and the etchant together with its waters at 1 mol/L, each in the continuum. That leaves out the coming together of F⁻ and NH₄⁺ from a dilute bath, whose free energy is −6 kJ/mol by ωB97M-V at 1 mol/L, from three waters round each. The etchant's waters are arranged as in a further search, for forms with fewer hydrogen bonds, whose softer vibrations lower the free energy. ", "cluster": {"centre": "Si2", "centre's_charge": 1.8, "centre's_neighbours": [{"atoms": "Si2–N5", "group": "NH(Si), which leaves", "length_ang": 1.716, "bond_order": 0.78, "charge": -1.21, "hydrogen_bonds_accepted": 0}, {"atoms": "Si2–C1", "group": "CH₃", "length_ang": 1.847, "bond_order": 0.8, "charge": -0.94, "angle_from_the_leaving_atom": 115}, {"atoms": "Si2–O3", "group": "OH", "length_ang": 1.658, "bond_order": 0.73, "charge": -0.91, "hydrogen_bonds_accepted": 0, "angle_from_the_leaving_atom": 102}, {"atoms": "Si2–O4", "group": "OH", "length_ang": 1.66, "bond_order": 0.74, "charge": -0.91, "hydrogen_bonds_accepted": 0, "angle_from_the_leaving_atom": 112}], "highest_filled_eV": -9.726, "lowest_empty_eV": 0.77, "imaginary_modes_counted_as_real_per_cm": ["8i"]}, "etchant_with_its_waters": {"molecules": "F⁻ + NH₄⁺ + 3 H₂O", "highest_filled_eV": -11.274, "imaginary_modes_counted_as_real_per_cm": ["50i", "33i", "23i", "15i"]}}, "mechanism": "associative: the centre takes a new group, and the bond breaks afterwards", "lowest_path_found": [{"point": "the reactants' complex", "molecules": "Si₂CH₉NO₂ + F⁻ + NH₄⁺ + 3 H₂O", "free_energy_at_25_C_kJ_per_mol": {"ωB97M-V": 31.8, "PBE0-D3(BJ)": 22.6, "r²SCAN-D4": 22.2, "LC-ωPBE-D3(BJ)": 34.6, "ωB97M-V in C-PCM": 24.4}, "energy_without_thermal_terms_by_ωB97M-V_kJ_per_mol": -57.1, "centre": "Si2", "centre's_charge": 1.77, "centre's_neighbours": [{"atoms": "Si2–N5", "group": "NH(Si), which leaves", "length_ang": 1.745, "bond_order": 0.73, "charge": -1.19, "hydrogen_bonds_accepted": 1}, {"atoms": "Si2–C1", "group": "CH₃", "length_ang": 1.848, "bond_order": 0.81, "charge": -0.93, "angle_from_the_leaving_atom": 114}, {"atoms": "Si2–O3", "group": "OH", "length_ang": 1.657, "bond_order": 0.73, "charge": -0.9, "hydrogen_bonds_accepted": 1, "angle_from_the_leaving_atom": 106}, {"atoms": "Si2–O4", "group": "OH", "length_ang": 1.637, "bond_order": 0.8, "charge": -0.94, "hydrogen_bonds_accepted": 0, "angle_from_the_leaving_atom": 109}]}, {"point": "saddle 1", "what": "Between the two ends of its descents, Si2–F7 forms.", "unstable_mode_per_cm": "119i", "that_mode_mostly_changes": ["Si2–F7"], "free_energy_at_25_C_kJ_per_mol": {"ωB97M-V": 67.3, "PBE0-D3(BJ)": 69.8, "r²SCAN-D4": 64.8, "LC-ωPBE-D3(BJ)": 76.2, "ωB97M-V in C-PCM": 59.3}, "energy_without_thermal_terms_by_ωB97M-V_kJ_per_mol": -22.6, "centre": "Si2", "centre's_charge": 1.77, "centre's_neighbours": [{"atoms": "Si2–N5", "group": "NH(Si), which leaves", "length_ang": 1.72, "bond_order": 0.79, "charge": -1.18, "hydrogen_bonds_accepted": 0}, {"atoms": "Si2–C1", "group": "CH₃", "length_ang": 1.859, "bond_order": 0.79, "charge": -0.92, "angle_from_the_leaving_atom": 119}, {"atoms": "Si2–O3", "group": "OH", "length_ang": 1.704, "bond_order": 0.65, "charge": -0.89, "hydrogen_bonds_accepted": 1, "angle_from_the_leaving_atom": 102}, {"atoms": "Si2–O4", "group": "OH", "length_ang": 1.682, "bond_order": 0.68, "charge": -0.89, "hydrogen_bonds_accepted": 1, "angle_from_the_leaving_atom": 116}, {"atoms": "Si2–F7", "group": "F", "length_ang": 2.327, "bond_order": 0.15, "charge": -0.69, "hydrogen_bonds_accepted": 1, "angle_from_the_leaving_atom": 77}]}, {"point": "intermediate 1", "what": "an adduct", "molecules": "Si₂CH₉NO₂F⁻ + NH₄⁺ + 3 H₂O", "free_energy_at_25_C_kJ_per_mol": {"ωB97M-V": 51.8, "PBE0-D3(BJ)": 54.6, "r²SCAN-D4": 50.4, "LC-ωPBE-D3(BJ)": 60.7, "ωB97M-V in C-PCM": 42.7}, "energy_without_thermal_terms_by_ωB97M-V_kJ_per_mol": -36.2, "centre": "Si2", "centre's_charge": 1.75, "centre's_neighbours": [{"atoms": "Si2–N5", "group": "NH(Si), which leaves", "length_ang": 1.741, "bond_order": 0.76, "charge": -1.18, "hydrogen_bonds_accepted": 0}, {"atoms": "Si2–C1", "group": "CH₃", "length_ang": 1.878, "bond_order": 0.76, "charge": -0.92, "angle_from_the_leaving_atom": 122}, {"atoms": "Si2–O3", "group": "OH", "length_ang": 1.713, "bond_order": 0.66, "charge": -0.89, "hydrogen_bonds_accepted": 1, "angle_from_the_leaving_atom": 119}, {"atoms": "Si2–O4", "group": "OH", "length_ang": 1.767, "bond_order": 0.56, "charge": -0.91, "hydrogen_bonds_accepted": 1, "angle_from_the_leaving_atom": 96}, {"atoms": "Si2–F7", "group": "F", "length_ang": 1.872, "bond_order": 0.36, "charge": -0.63, "hydrogen_bonds_accepted": 1, "angle_from_the_leaving_atom": 86}]}, {"point": "saddle 2", "what": "Between the two ends of its descents, H23 moves from N8 to N5.", "unstable_mode_per_cm": "878i", "that_mode_mostly_changes": ["N5–H23", "N8–H23"], "free_energy_at_25_C_kJ_per_mol": {"ωB97M-V": 71.5, "PBE0-D3(BJ)": 66.3, "r²SCAN-D4": 61.1, "LC-ωPBE-D3(BJ)": 73.1, "ωB97M-V in C-PCM": 68.8}, "energy_without_thermal_terms_by_ωB97M-V_kJ_per_mol": -7.1, "centre": "Si2", "centre's_charge": 1.78, "centre's_neighbours": [{"atoms": "Si2–N5", "group": "NH(Si), which leaves", "length_ang": 1.896, "bond_order": 0.51, "charge": -1.09, "hydrogen_bonds_accepted": 1}, {"atoms": "Si2–C1", "group": "CH₃", "length_ang": 1.879, "bond_order": 0.76, "charge": -0.92, "angle_from_the_leaving_atom": 96}, {"atoms": "Si2–O3", "group": "OH", "length_ang": 1.698, "bond_order": 0.68, "charge": -0.88, "hydrogen_bonds_accepted": 1, "angle_from_the_leaving_atom": 88}, {"atoms": "Si2–O4", "group": "OH", "length_ang": 1.705, "bond_order": 0.67, "charge": -0.87, "hydrogen_bonds_accepted": 1, "angle_from_the_leaving_atom": 89}, {"atoms": "Si2–F7", "group": "F", "length_ang": 1.777, "bond_order": 0.45, "charge": -0.67, "hydrogen_bonds_accepted": 0, "angle_from_the_leaving_atom": 174}], "other_changing_bonds": [{"atoms": "N5–H23", "length_ang": 1.385, "bond_order": 0.35}, {"atoms": "N8–H23", "length_ang": 1.229, "bond_order": 0.51}]}, {"point": "intermediate 2", "what": "an adduct", "molecules": "Si₂CH₁₀NO₂F + NH₃ + 3 H₂O", "free_energy_at_25_C_kJ_per_mol": {"ωB97M-V": 42.3, "PBE0-D3(BJ)": 44.9, "r²SCAN-D4": 41.1, "LC-ωPBE-D3(BJ)": 49.7, "ωB97M-V in C-PCM": 36.9}, "energy_without_thermal_terms_by_ωB97M-V_kJ_per_mol": -43.9, "centre": "Si2", "centre's_charge": 1.8, "centre's_neighbours": [{"atoms": "Si2–N5", "group": "NH₂(Si), which leaves", "length_ang": 2.079, "bond_order": 0.36, "charge": -0.94, "hydrogen_bonds_accepted": 0}, {"atoms": "Si2–C1", "group": "CH₃", "length_ang": 1.87, "bond_order": 0.78, "charge": -0.93, "angle_from_the_leaving_atom": 92}, {"atoms": "Si2–O3", "group": "OH", "length_ang": 1.664, "bond_order": 0.72, "charge": -0.9, "hydrogen_bonds_accepted": 1, "angle_from_the_leaving_atom": 84}, {"atoms": "Si2–O4", "group": "OH", "length_ang": 1.686, "bond_order": 0.69, "charge": -0.88, "hydrogen_bonds_accepted": 1, "angle_from_the_leaving_atom": 84}, {"atoms": "Si2–F7", "group": "F", "length_ang": 1.718, "bond_order": 0.5, "charge": -0.65, "hydrogen_bonds_accepted": 0, "angle_from_the_leaving_atom": 175}]}, {"point": "saddle 3", "what": "Between the two ends of its descents, Si2–N5 breaks.", "unstable_mode_per_cm": "129i", "that_mode_mostly_changes": ["Si2–N5"], "free_energy_at_25_C_kJ_per_mol": {"ωB97M-V": 42.7, "PBE0-D3(BJ)": 46.2, "r²SCAN-D4": 41.5, "LC-ωPBE-D3(BJ)": 53.7, "ωB97M-V in C-PCM": 36.3}, "energy_without_thermal_terms_by_ωB97M-V_kJ_per_mol": -36.0, "centre": "Si2", "centre's_charge": 1.84, "centre's_neighbours": [{"atoms": "Si2–N5", "group": "NH₂(Si), which leaves", "length_ang": 2.477, "bond_order": 0.18, "charge": -0.97, "hydrogen_bonds_accepted": 0}, {"atoms": "Si2–C1", "group": "CH₃", "length_ang": 1.855, "bond_order": 0.8, "charge": -0.93, "angle_from_the_leaving_atom": 83}, {"atoms": "Si2–O3", "group": "OH", "length_ang": 1.641, "bond_order": 0.76, "charge": -0.91, "hydrogen_bonds_accepted": 1, "angle_from_the_leaving_atom": 81}, {"atoms": "Si2–O4", "group": "OH", "length_ang": 1.669, "bond_order": 0.71, "charge": -0.88, "hydrogen_bonds_accepted": 1, "angle_from_the_leaving_atom": 79}, {"atoms": "Si2–F7", "group": "F", "length_ang": 1.674, "bond_order": 0.56, "charge": -0.63, "hydrogen_bonds_accepted": 0, "angle_from_the_leaving_atom": 176}]}, {"point": "the products' complex", "molecules": "SiCH₄O₂F⁻ + SiH₅N + NH₄⁺ + 3 H₂O", "free_energy_at_25_C_kJ_per_mol": {"ωB97M-V": 5.6, "PBE0-D3(BJ)": -2.0, "r²SCAN-D4": -6.1, "LC-ωPBE-D3(BJ)": 10.6, "ωB97M-V in C-PCM": -1.0}, "energy_without_thermal_terms_by_ωB97M-V_kJ_per_mol": -70.0, "centre": "Si2", "centre's_charge": 1.83, "centre's_neighbours": [{"atoms": "Si2–N5", "group": "NH₂(Si), which leaves", "length_ang": 3.744, "bond_order": 0, "charge": -1.01, "hydrogen_bonds_accepted": 1}, {"atoms": "Si2–C1", "group": "CH₃", "length_ang": 1.85, "bond_order": 0.79, "charge": -0.95}, {"atoms": "Si2–O3", "group": "OH", "length_ang": 1.646, "bond_order": 0.77, "charge": -0.95, "hydrogen_bonds_accepted": 0}, {"atoms": "Si2–O4", "group": "O", "length_ang": 1.596, "bond_order": 0.92, "charge": -1.04, "hydrogen_bonds_accepted": 3}, {"atoms": "Si2–F7", "group": "F", "length_ang": 1.652, "bond_order": 0.57, "charge": -0.61, "hydrogen_bonds_accepted": 0}]}], "barrier": {"at_25_C_kJ_per_mol": {"ωB97M-V": 71.5, "PBE0-D3(BJ)": 69.8, "r²SCAN-D4": 64.8, "LC-ωPBE-D3(BJ)": 76.2, "ωB97M-V in C-PCM": 68.8}, "range_over_the_methods_kJ_per_mol": 11.4, "that_range_as_percent_of_ωB97M-V's_barrier": 16, "by_ωB97M-V_it_runs": "from the separate reactants to saddle 2", "its_parts_by_ωB97M-V_kJ_per_mol": {"energy_in_a_vacuum": -85.3, "the_continuum": 78.1, "zero_point_energy": 10.2, "thermal_enthalpy": -7.8, "minus_T_times_entropy": 76.3}, "the_same_rise_by_the_structures'_B3LYP-D4_kJ_per_mol": 85.6}, "rates": [{"celsius": 25, "barrier_by_ωB97M-V_kJ_per_mol": 71.5, "log10_of_the_rate_per_second_with_1_mol_per_L_of_etchant_with_its_parts_together": {"ωB97M-V": 0.3, "PBE0-D3(BJ)": 0.6, "r²SCAN-D4": 1.4, "LC-ωPBE-D3(BJ)": -0.5, "ωB97M-V in C-PCM": 0.7}}, {"celsius": 80, "barrier_by_ωB97M-V_kJ_per_mol": 84.9, "log10_of_the_rate_per_second_with_1_mol_per_L_of_etchant_with_its_parts_together": {"ωB97M-V": 0.3, "PBE0-D3(BJ)": 0.5, "r²SCAN-D4": 1.2, "LC-ωPBE-D3(BJ)": -0.4, "ωB97M-V in C-PCM": 0.7}}], "net_reaction": {"about": "That bond's reaction with the neutral reagent, between separate molecules in the continuum with no explicit water, each at 1 mol/L but for water, which is pure. Against eight measured equilibria, ωB97M-V's net reactions are 28 kJ/mol (109%) too favourable for the four in which HF replaces a borate's OH, and 6 (47%) off on average for the rest. Against the NBS tables (Wagman et al., J. Phys. Chem. Ref. Data 11, Suppl. 2, 1982), ωB97M-V in SMD hydrates a lone HF 14 kJ/mol (43%) too weakly, and a water 4 kJ/mol (16%) too strongly, which by itself makes the side with HF too high.", "smiles": "C[Si](O)(O)N[SiH3] + F >> C[Si](O)(O)F + N[SiH3]", "free_energy_at_25_C_kJ_per_mol": {"ωB97M-V": -77.1, "PBE0-D3(BJ)": -72.8, "r²SCAN-D4": -81.3, "LC-ωPBE-D3(BJ)": -72.3, "CCSD(T)": -75.5, "ωB97M-V in C-PCM": -78.0}, "energy_without_thermal_terms_by_ωB97M-V_kJ_per_mol": -72.3}, "other_saddles_or_held_points": {"about": "These are the structures' own B3LYP-D4 energies, with no thermal terms, above the reactants' complex. None is on the paths above.", "list": [{"between": ["the products' complex", "an adduct"], "is_a_saddle": true, "energy_kJ_per_mol": 49.6, "changing_bonds_ang": ["Si–N 2.31"]}, {"between": ["the reactants' complex", "an adduct"], "is_a_saddle": true, "energy_kJ_per_mol": 73.8, "changing_bonds_ang": ["Si–F 2.36"]}, {"between": ["the reactants' complex", "the products' complex"], "is_a_saddle": true, "energy_kJ_per_mol": 77.6, "changing_bonds_ang": ["Si–N 1.94", "Si–F 2.36"]}]}, "starts_in_the_search": 9763, "series": ["Si(OH)₂R–NHSiH₃, in which what changes is the group R on the centre", "Si(CH₃)(OH)₂–NHSiH₃ with each etchant"], "structures_ang": {"the separate cluster": ["C -0.008 -0.549 2.143", "Si 0.574 -0.243 0.418", "O 1.085 1.316 0.178", "O 1.817 -1.319 0.195", "N -0.629 -0.401 -0.797", "Si -1.190 0.758 -1.954", "H 0.818 -0.447 2.865", "H -0.801 0.164 2.418", "H -0.417 -1.569 2.237", "H 1.729 1.692 0.794", "H 2.208 -1.370 -0.691", "H -1.064 -1.321 -0.870", "H -2.268 0.112 -2.743", "H -0.120 1.199 -2.888", "H -1.734 1.979 -1.305"], "the reactants' complex": ["C -1.911 -1.814 1.801", "Si -0.671 -0.647 1.084", "O -0.579 -0.978 -0.537", "O -1.186 0.877 1.392", "N 0.943 -0.837 1.719", "Si 2.048 -2.152 1.439", "F 0.012 2.866 0.314", "N -0.598 2.208 -2.164", "O -2.620 0.155 -2.047", "O 1.459 0.172 -1.935", "O 2.238 1.478 0.315", "H -2.031 -1.637 2.882", "H -2.895 -1.690 1.322", "H -1.587 -2.858 1.661", "H 0.181 -0.613 -1.061", "H -0.713 1.668 0.991", "H 1.043 -0.430 2.654", "H 3.378 -1.778 1.979", "H 2.147 -2.392 -0.019", "H 1.631 -3.426 2.086", "H -0.397 2.555 -1.181", "H -1.453 1.616 -2.164", "H 0.194 1.614 -2.454", "H -0.710 2.992 -2.813", "H -3.377 0.318 -1.464", "H -1.979 -0.350 -1.494", "H 2.138 -0.396 -2.328", "H 1.898 0.647 -1.180", "H 1.940 0.734 0.880", "H 1.457 2.095 0.323"], "saddle 1": ["C 0.424 -0.327 -1.409", "Si -1.132 -0.343 -0.393", "O -1.443 -2.018 -0.417", "O -0.922 -0.149 1.265", "N -2.580 0.312 -1.052", "Si -3.045 1.966 -1.252", "F -0.835 1.953 -0.159", "N 3.031 0.285 0.935", "O 1.569 2.604 0.428", "O 0.621 -3.636 0.418", "O 1.299 -1.546 2.150", "H 0.194 -0.699 -2.421", "H 0.876 0.667 -1.499", "H 1.165 -1.014 -0.969", "H -2.234 -2.314 0.057", "H 0.481 -1.033 1.950", "H -3.248 -0.372 -1.406", "H -4.386 1.859 -1.916", "H -3.312 2.736 -0.011", "H -2.233 2.777 -2.193", "H 3.833 0.495 1.538", "H 2.423 -0.443 1.392", "H 2.476 1.163 0.764", "H 3.377 -0.076 0.039", "H 0.617 2.376 0.200", "H 1.516 3.198 1.192", "H -0.125 -3.097 0.055", "H 1.217 -3.775 -0.332", "H 1.199 -2.347 1.585", "H -0.824 0.798 1.459"], "intermediate 1": ["C -0.824 0.439 -1.240", "Si 0.857 -0.202 -0.703", "O 1.213 -0.274 0.971", "O 1.628 1.383 -0.822", "N 1.931 -0.996 -1.820", "Si 1.947 -2.656 -2.274", "F 0.092 -1.893 -0.458", "N -0.319 1.684 2.273", "O -2.177 -2.025 0.927", "O -2.814 0.341 2.166", "O 0.289 3.499 0.155", "H -0.744 1.378 -1.808", "H -1.455 0.638 -0.358", "H -1.355 -0.299 -1.859", "H 0.974 -1.128 1.359", "H 2.524 1.414 -0.456", "H 2.620 -0.402 -2.276", "H 2.242 -3.598 -1.160", "H 0.701 -3.127 -2.934", "H 3.047 -2.816 -3.269", "H -0.068 1.991 3.217", "H -0.243 2.479 1.603", "H -1.286 1.288 2.265", "H 0.337 0.941 1.940", "H -1.328 -2.003 0.423", "H -2.079 -2.753 1.559", "H -2.592 -0.509 1.708", "H -3.474 0.766 1.597", "H -0.432 3.699 -0.461", "H 0.788 2.743 -0.267"], "saddle 2": ["C -0.463 -1.808 -2.125", "Si -1.008 -0.289 -1.163", "O -1.922 -0.489 0.254", "O -0.667 1.276 -1.748", "N 0.535 -0.195 -0.065", "Si 2.101 0.190 -0.742", "F -2.528 -0.236 -2.081", "N 0.522 -2.446 1.264", "O 0.487 2.268 2.416", "O -0.190 3.327 -0.017", "O -1.347 0.190 2.888", "H -1.235 -2.589 -2.031", "H 0.495 -2.237 -1.796", "H -0.379 -1.572 -3.198", "H -2.872 -0.549 0.080", "H -0.690 0.908 2.760", "H 0.353 0.453 0.710", "H 3.167 -0.518 0.018", "H 2.389 1.644 -0.676", "H 2.172 -0.255 -2.153", "H 1.421 -2.935 1.237", "H 0.293 -2.246 2.242", "H 0.556 -1.399 0.620", "H -0.196 -3.074 0.892", "H 0.287 2.658 1.527", "H 1.412 1.985 2.364", "H -0.335 2.592 -0.665", "H 0.536 3.849 -0.389", "H -1.575 -0.083 1.972", "H -1.321 1.582 -2.395"], "intermediate 2": ["C -1.261 1.245 2.304", "Si -0.083 0.173 1.322", "O -0.648 -0.928 0.210", "O 1.562 0.538 1.355", "N -0.125 1.496 -0.281", "Si -1.626 1.477 -1.259", "F 0.078 -0.990 2.576", "N -1.377 -3.417 0.933", "O 0.773 -1.576 -2.011", "O 3.375 1.638 -0.482", "O 2.054 0.712 -2.780", "H -0.811 1.458 3.288", "H -2.193 0.687 2.492", "H -1.527 2.204 1.838", "H -0.912 -1.854 0.541", "H 2.043 0.064 2.050", "H 0.674 1.272 -0.888", "H -1.799 2.817 -1.868", "H -2.775 1.187 -0.379", "H -1.476 0.461 -2.317", "H -1.988 -3.435 1.753", "H 0.076 2.433 0.083", "H -1.876 -3.901 0.183", "H -0.564 -3.994 1.164", "H 1.443 -2.211 -1.717", "H 0.262 -1.345 -1.193", "H 2.949 1.366 -1.325", "H 2.770 1.280 0.203", "H 1.412 1.260 -3.256", "H 1.567 -0.117 -2.539"], "saddle 3": ["C -1.162 1.221 2.363", "Si -0.036 0.023 1.503", "O -0.631 -0.974 0.342", "O 1.560 0.476 1.320", "N -0.232 1.645 -0.359", "Si -1.670 1.459 -1.350", "F 0.208 -1.099 2.722", "N -1.408 -3.436 0.951", "O 0.827 -1.527 -1.889", "O 3.292 1.694 -0.551", "O 2.089 0.694 -2.872", "H -1.418 0.858 3.370", "H -2.096 1.368 1.801", "H -0.674 2.203 2.465", "H -0.922 -1.925 0.619", "H 2.169 0.001 1.907", "H 0.627 1.497 -0.893", "H -1.963 2.693 -2.128", "H -2.838 1.183 -0.484", "H -1.447 0.346 -2.296", "H -2.030 -3.467 1.763", "H -0.145 2.562 0.086", "H -1.915 -3.871 0.176", "H -0.617 -4.049 1.165", "H 1.516 -2.138 -1.587", "H 0.307 -1.308 -1.076", "H 2.905 1.387 -1.401", "H 2.698 1.308 0.125", "H 1.412 1.271 -3.257", "H 1.595 -0.096 -2.536"], "the products' complex": ["C -1.364 0.753 -3.340", "Si -0.700 -0.103 -1.840", "O -1.848 -1.148 -1.292", "O -0.095 0.852 -0.713", "N -1.402 -1.993 1.315", "Si 0.126 -2.822 1.419", "F 0.532 -1.060 -2.383", "N 2.373 0.536 0.233", "O -0.899 0.969 1.786", "O 0.173 3.472 -1.134", "O 1.524 0.556 2.964", "H -1.727 0.031 -4.089", "H -0.583 1.373 -3.810", "H -2.202 1.413 -3.067", "H -1.726 -1.503 -0.365", "H -0.644 0.957 0.811", "H -2.209 -2.512 1.667", "H -0.077 -4.198 0.904", "H 1.105 -2.106 0.569", "H 0.688 -2.907 2.795", "H -1.423 -1.046 1.708", "H 2.242 0.485 1.266", "H 2.815 -0.326 -0.100", "H 2.973 1.332 -0.003", "H -1.319 1.827 1.941", "H 1.402 0.652 -0.216", "H 0.061 2.487 -1.016", "H 0.105 3.614 -2.089", "H 1.500 -0.284 3.446", "H 0.600 0.698 2.634"]}, "run_times": ["search by a learned potential (OrbMol-v2) plus a model of solvation (30 atoms): 920 s on 32 vCPUs (AMD EPYC).", "convergence of saddles, with the descents to their ends, by B3LYP-D4 in C-PCM water, in PySCF, 7 runs (30 atoms): 550 to 943 s each on 8 vCPUs (AMD EPYC, Intel Xeon).", "relaxation of the lowest candidates by B3LYP-D4 in C-PCM water, in PySCF, 4 runs (30 atoms): 411 to 739 s each on 8 vCPUs (AMD EPYC).", "vibrations by B3LYP-D4 in C-PCM water, in PySCF, 7 runs (30 atoms): 567 to 938 s each on 32 vCPUs (AMD EPYC, Intel Xeon).", "def2-TZVPD single points in PySCF, in four functionals in SMD water, and in ωB97M-V also in C-PCM and a vacuum, 16 runs (2 to 30 atoms): 11 to 1,417 s each on 4 vCPUs (AMD EPYC, Intel Xeon).", "search by a learned potential (OrbMol-v2) plus a model of solvation, 3 runs (15 atoms): 196 to 397 s each on 16 vCPUs (AMD EPYC).", "relaxation of the lowest candidates by B3LYP-D4 in C-PCM water, in PySCF, 9 runs (2 to 15 atoms): 12 to 224 s each on 4 vCPUs (AMD EPYC, Intel Xeon).", "vibrations by B3LYP-D4 in C-PCM water, in PySCF (15 atoms): 146 s on 16 vCPUs (Intel Xeon).", "vibrations by B3LYP-D4 in C-PCM water, in PySCF, 4 runs (2 to 15 atoms): 7 to 250 s each on 4 vCPUs (AMD EPYC, Intel Xeon).", "search by a learned potential (OrbMol-v2) plus a model of solvation, 3 runs (2 to 10 atoms): 11 to 195 s each on 4 vCPUs (AMD EPYC)."]}